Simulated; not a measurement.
{"formula": "BaPdUO6", "space_group": "P-31c", "property": "effective masses", "method": {"name": "r²SCAN without spin–orbit coupling or phonons, as the bare bands' conductivity masses, averaged over each edge's carriers at 300 K", "program": "The DFT code and BoltzTraP2 26.3.1"}, "notes": ["A carrier's mass is the harmonic mean over directions.", "The distance to the next band is the least at one k-point, among the states within 0.1 eV of the edge.", "In reality an actinide's 5f bands are much changed by spin–orbit coupling and by correlation, which are left out, so the figures for any edge that is made of them are only a rough guide.", "The remaining notes are on the crystal's structure and ground state.", "Where empty 5f levels set the gap, that in r²SCAN can be far narrower than a hybrid functional's, and we haven't tested it against measurement.", "With spin–orbit coupling a gap in r²SCAN is usually too narrow, so it needn't be nearer the real one than the gap without."], "caution": "Some of these results are doubtful; see the notes after them.", "values": {"electron_mass_mₑ": 7.7, "electron_masses_by_direction_mₑ": {"in the ab plane": 6.5, "along c": 12}, "electron_density_of_states_mass_mₑ": 11, "effective_density_of_conduction_states_at_300_K_per_cm3": 9.4e+20, "conduction_bottom_at": "Γ", "distance_to_the_next_conduction_band_eV": 0.0, "hole_mass_mₑ": 1.8, "hole_masses_by_direction_mₑ": {"in the ab plane": 1.9, "along c": 1.6}, "hole_density_of_states_mass_mₑ": 2.9, "effective_density_of_valence_states_at_300_K_per_cm3": 1.2e+20, "valence_top_at": "Γ", "distance_to_the_next_valence_band_eV": 0.0}, "structure": {"cell": {"a": 5.396, "c": 11.733}, "sites": [["Ba", "2b", 0, 0, 0], ["Pd", "2c", "1/3", "2/3", 0.25], ["U", "2d", "2/3", "1/3", 0.25], ["O", "12i", 0.0101, 0.3739, 0.1538]], "relaxed_in": "r²SCAN", "starting_structure": "a calculated one from the Alexandria database"}, "ground_state": {"method": "r²SCAN", "program": "dft", "energy_above_hull_meV_per_atom": 65, "magnetic_order": "none"}, "notes_on_the_results": {"notes": ["Two bands meet at the conduction bottom, to within 5 meV.", "Two bands meet at the valence top, to within 5 meV.", "The gap of these bands, 1.64 eV, is well under HSE06's with spin–orbit coupling, 2.76, so their edges may be other states than the real ones, or have other shapes."], "on_the_method": {"known_error": "We have no test on bands as narrow as its electrons', whose masses depend strongly on the functional, and whose real carriers often hop as small polarons."}}, "run_times": {"this_property": ["r²SCAN single point with band energies (18 atoms, 48 k-points, bands at 35 k-points): 28 s on 4 vCPUs (Intel Xeon).", "r²SCAN single point with band energies, 4 runs (18 atoms, 48 k-points): from 19 s (bands at 132 k-points) to 29 s (bands at 320 k-points) on 16 vCPUs (Intel Xeon), summing to 95 s.", "BoltzTraP2, band interpolation and Boltzmann transport (18 atoms, 10 bands, 259 irreducible k-points): 6 s on 4 vCPUs (Intel Xeon).", "Together these used 28 vCPU-minutes."]}}